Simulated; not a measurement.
{"formula": "FeZn13", "space_group": "C2/m", "property": "orbital make-up of the electronic states", "method": {"name": "r²SCAN, with Löwdin's projections of the states", "program": "our DFT code", "known_error": "In our tests on 61 crystals, our DFT code and VASP agreed within 0.05 eV on a centre and 1 point on a share nine times in ten, but another choice of orbitals often changes a share by 10 to 60% of itself, and typically moves a centre by 0.1 eV, or by 0.3 for an early metal's d and 0.7 for a metal's p."}, "notes": ["Our DFT code projects the states on free atoms' orbitals, made orthogonal by Löwdin's method, and our own script averages over energy, so counts and shares are approximate.", "A shell's centre is the mean energy of the middle 80% of its filled states, over all its element's atoms, and its marks are the means around their 10% and 90% points. Its count includes its share of the bonds, so a formally empty shell has one too.", "In our tests against measurement (in arXiv:1505.05245 and arXiv:2007.11150), r²SCAN put the d states of Zn and Cd 1.6 to 3.2 eV too high.", "Energies are from the Fermi level, and states are counted down to −12 eV, or −17 for Zn 3d. A shell may have gaps between its marks, so its centre is a mean and needn't be a level. Weight in a distant band can pull a mark far out, and the centre too.", "Densities of states are of both spins, and are converged to about 5%, except beside narrow peaks and in dips. Those at the Fermi level are averaged over about 0.1 eV, so beside a steep edge they take in its tail.", "The remaining notes are on the crystal's structure and ground state.", "r²SCAN can give a metal moments that are too large, or that the real one lacks, and can choose the wrong order."], "caution": "Some of these results are doubtful; see the notes after them.", "values": {"filled_shells": {"Fe 3d": {"electrons_per_atom": 7.2, "centre_eV": -2.13, "lower_mark_eV": -4.1, "upper_mark_eV": -0.6}, "Zn 3d": {"electrons_per_atom": 10.0, "centre_eV": -7.94, "lower_mark_eV": -8.6, "upper_mark_eV": -7.3}}, "states_at_the_fermi_level_per_eV_per_atom": 0.23, "mean_states_per_eV_per_atom_in_ranges_from_the_fermi_level": {"−1.5 to 0 eV": 0.32, "−0.3 to 0 eV": 0.22, "0 to 0.3 eV": 0.25, "0 to 1.5 eV": 0.29}, "shares_at_the_fermi_level_percent": {"Fe 3d": 27, "Zn 3d": 2, "the rest": 70}, "states_at_the_fermi_level_per_eV_per_atom_of_its_element": {"Fe 3d": 0.88, "Zn 3d": 0.006}}, "structure": {"cell": {"a": 10.487, "b": 7.648, "c": 5.012, "beta": 100.87}, "sites": [["Fe", "2a", 0, 0, 0], ["Zn", "2c", 0, 0, 0.5], ["Zn", "4i", 0.2288, 0, 0.8844], ["Zn", "4i", 0.3841, 0, 0.5556], ["Zn", "8j", 0.0754, 0.2854, 0.8059], ["Zn", "8j", 0.1753, 0.184, 0.2992]], "relaxed_in": "r²SCAN", "starting_structure": "a measured one from the Crystallography Open Database"}, "ground_state": {"method": "r²SCAN", "program": "our DFT code", "energy_above_hull_meV_per_atom": 0, "magnetic_order": "ferromagnetic"}, "notes_on_the_results": {"notes": ["Within 1.5 eV of the Fermi level the density of states, per eV and atom and averaged over about 0.1 eV, is highest (0.39) at −1.30 eV. Within 1.5 eV of the Fermi level it is lowest (0.21) at −0.20 eV.", "The rest of the states lies in shells that aren't named, such as most elements' outer s, or in no orbital, as between the atoms. At the Fermi level it is so large that the named shells are a poor description. Most metals' empty p shells aren't projected on, so their neighbours' counts and shares take in part of that weight.", "The remaining notes are on the crystal's structure and ground state.", "Learned potentials relaxed some other structures of this formula and put them higher, and DFT didn't calculate them, so one may still be lower."]}, "run_times": {"this_property": ["Our DFT code, r²SCAN single point with density of states (14 atoms, 252 k-points, 1,694-point k-mesh for the density of states, spin-polarised): 83 s on 16 vCPUs (AMD EPYC)."]}}